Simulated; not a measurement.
{"formula": "Sr4Ag2Mn3O8Se2", "space_group": "I4/mmm", "property": "magnetic ordering temperature, exchange couplings and magnons", "method": {"name": "r²SCAN linear response, with a classical Monte Carlo", "program": "The DFT code and UppASD 6.0.2"}, "notes": ["These values belong to the calculated collinear order, which may well not be the real one, and another order would have others.", "The spins are turned slightly, with all the electrons free to relax, and the energy is mapped on E = −Σ J e·e over pairs of unit vectors, so a positive J favours parallel spins.", "The Curie–Weiss temperature is much rougher than an ordering temperature, and can have the wrong sign where couplings compete.", "A coupling's neighbours are the number of such pairs that an atom of its first site has, on average.", "An element's sites are numbered as they come in the structure.", "The remaining notes are on the crystal's structure and ground state.", "Without a U, r²SCAN can turn an insulating oxide or halide with moments into a metal.", "r²SCAN can give a metal moments that are too large, or that the real one lacks, and can choose the wrong order."], "caution": "Some of these results are doubtful; see the notes after them.", "structure": {"cell": {"a": 3.909, "c": 36.598}, "sites": [["Ag", "4d", 0, 0.5, 0.25], ["Sr", "4e", 0, 0, 0.3454], ["Sr", "4e", 0, 0, 0.4496], ["Mn", "2a", 0, 0, 0], ["Mn", "4e", 0, 0, 0.104], ["O", "4c", 0, 0.5, 0], ["O", "4e", 0, 0, 0.0527], ["O", "8g", 0, 0.5, 0.1109], ["Se", "4e", 0, 0, 0.1964]], "relaxed_in": "r²SCAN", "starting_structure": "a calculated one from the Open Quantum Materials Database"}, "values": {"curie_temperature_K": 210, "mean_field_temperature_K": 348, "curie_weiss_temperature_K": 321, "model_keeps_the_order": true, "magnon_bandwidth_meV": 96, "spin_wave_stiffness_meV_Å2": 97, "exchange_stiffness_pJ_per_m": 1.5, "mean_spins_with_what_they_induce_μB": {"Mn1": 3.44, "Mn2": 3.78}, "chief_couplings": [{"pair": "Mn1–Mn2", "distance_Å": 3.81, "neighbours": 2, "J_meV": 19.1}, {"pair": "Mn1–Mn2", "distance_Å": 5.46, "neighbours": 8, "J_meV": -1.1}, {"pair": "Mn1–Mn1", "distance_Å": 3.91, "neighbours": 4, "J_meV": -0.9}, {"pair": "Mn1–Mn1", "distance_Å": 7.82, "neighbours": 4, "J_meV": 3.7}, {"pair": "Mn2–Mn2", "distance_Å": 3.91, "neighbours": 4, "J_meV": 18.6}, {"pair": "Mn2–Mn2", "distance_Å": 7.61, "neighbours": 1, "J_meV": 8.4}, {"pair": "Mn2–Mn2", "distance_Å": 12.35, "neighbours": 8, "J_meV": 0.05}, {"pair": "Mn2–Mn2", "distance_Å": 12.35, "neighbours": 8, "J_meV": -0.01}]}, "ground_state": {"method": "r²SCAN", "program": "dft", "energy_above_hull_meV_per_atom": 36, "magnetic_order": "ferromagnetic", "kind_of_order_is_decided_in_this_method": false}, "notes_on_the_results": {"notes": ["An oxide or a halide without a gap is often a false metal, whose couplings can be far from the real crystal's.", "In this calculation it is a metal. The moment on O2 (0.13 μB) counts as induced, and not as a spin. Induced moments are by Hirshfeld's partitioning.", "All of one atom's couplings add up to: Mn1 +44.3, Mn2 +99.0 meV. The model fades them out between 12 and 24 Å, and each sum is of the faded ones, though the chief couplings are given whole.", "In the model this order is stable against every small turn, so no spiral, canting or other order lies lower.", "The magnons are from linear spin-wave theory without anisotropy. Their stiffness is the geometric mean of three principal values that run from 38 to 150 meV Å². The higher magnons would be broadened by the electrons' spin flips.", "The response is on a k-mesh of 392 points, with a smearing of 0.1 eV.", "A metal's distant couplings converge slowly. In our test on 142 metals of up to 16 atoms, by the force theorem, a k-mesh 1.5 times as fine, with the couplings faded out by 36 Å, changed the mean-field temperature by a median 1%. It changed those stiffnesses and magnon speeds that we would give as values by a median 3%, and one in ten by over 14%, and it reversed the order's stability against small turns in 9 of the metals.", "The remaining notes are on the crystal's structure and ground state.", "The magnetic order is undecided, since the lowest states are too close to rank with confidence.", "The Mn ions lie on a symmetry axis and, by a rough count from the net moment, may have their d level partly filled, and no run started from a Jahn–Teller distortion that alternates from ion to ion. So r²SCAN could have missed a gap that needs such a distortion, or an order of the orbitals or charges."]}, "run_times": {"this_property": ["r²SCAN single point (19 atoms, 49 k-points, spin-polarised, light settings): 28 s on 4 vCPUs (Intel Xeon).", "r²SCAN single point with exchange couplings (19 atoms, 392 k-points, spin-polarised): 32 min on 8 vCPUs (Intel Xeon).", "UppASD, classical Heisenberg Monte Carlo temperature scan with the model's ground state and spin waves (3 spins and 935 couplings per cell, supercells of some thousands of spins): 6.0 min on 2 vCPUs (Intel Xeon).", "Together these used 4.5 vCPU-hours."]}}